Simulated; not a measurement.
{"formula": "LaFeSi2", "space_group": "P2_1/m", "property": "magnetic moments under pressure", "method": {"name": "r²SCAN, from cells of slightly less and more volume with the shape and atoms relaxed, at 0 K", "program": "dft", "known_error": "In our tests of r²SCAN on three strongly magnetic metals, the net moment's fall with pressure was within 12% of the measured one in two of them, but three times too small in YFe₂, and in 29 crystals whose d ln m/d ln V was 1 or more, another meta-GGA found no magnetic order in half, and typically differed by a factor of two in the rest."}, "notes": ["The remaining notes are on the crystal's structure and ground state.", "r²SCAN puts the magnetic metals Cr, Fe and Co too low in energy beside many of their compounds, so one that has been made can seem unstable, most of all where that element is among its competing phases.", "r²SCAN can give a metal moments that are too large, or that the real one lacks, and can choose the wrong order."], "caution": "The crystal's structure or ground state is in some doubt; see the notes after the results.", "values": {"log_moment_slope_with_log_volume": 2.12, "hydrostatic_bulk_modulus_GPa": 93.8}, "structure": {"cell": {"a": 4.433, "b": 4.101, "c": 8.372, "beta": 103.96}, "sites": [["La", "2e", 0.1072, 0.25, 0.2075], ["Fe", "2e", 0.3785, 0.25, 0.6161], ["Si", "2e", 0.4587, 0.25, 0.9083], ["Si", "2e", 0.8161, 0.25, 0.5034]], "relaxed_in": "r²SCAN", "starting_structure": "a calculated one from the Alexandria database"}, "ground_state": {"method": "r²SCAN", "program": "dft", "energy_above_hull_meV_per_atom": 12, "magnetic_order": "antiferromagnetic"}, "notes_on_the_results": {"notes": ["With 2% less and more volume (steps of 0.02 in ln V), and the shape and atoms relaxed, in the same magnetic order, the pressure changes by +1.95 and −1.80 GPa, which is a bulk modulus of 93.8 GPa. Each 1% of volume changes a by 0.30%, b by 0.31% and c by 0.37%, and the angles too.", "The integral of the spin density's size, which is 0.60 μB per atom, changes by −4.43% when squeezed and by +4.07% when stretched, so d ln m/d ln V is 2.12.", "The remaining notes are on the crystal's structure and ground state.", "Another structure of this formula, one from the Materials Project in space group Cmcm, lies 8 meV per atom below the crystal.", "A non-collinear magnetic order, of which none was calculated, is likely to be lower.", "In its magnetic order, a distortion strains the crystal by up to 0.2% and shifts atoms by up to 0.05 Å, which is averaged out in the structure that is given."]}, "run_times": {"this_property": ["r²SCAN relaxation in a fixed cell, 11 runs (16 atoms, 288 k-points, spin-polarised): from 1.8 min (2 steps) to 3.4 min (5 steps) on 16 vCPUs (Intel Xeon), summing to 28 min."]}}